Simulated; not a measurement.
{"formula": "AuTi4N3", "space_group": "P6_3/mmc", "property": "plasma frequency and Fermi velocity", "method": {"name": "r²SCAN", "program": "The DFT code and BoltzTraP2 26.3.1", "known_error": "In our tests on 28 metals, its plasma frequencies missed the measured ones by 13% in the median and were mostly too high, most of all in the magnets Fe and FeSn, at 1.7 and 2.6 times the measured."}, "notes": ["BoltzTraP2 interpolated the bands from 704 irreducible k-points. The sums over the Fermi surface are at 300 K, without spin–orbit coupling. The plasma frequency is Drude's, unscreened. All electrons are taken to have one mean free path λ, which isn't calculated. Correlations that make electrons heavier are left out."], "structure": {"cell": {"a": 3.001, "c": 23.362}, "sites": [["Au", "2c", "1/3", "2/3", 0.25], ["Ti", "4e", 0, 0, 0.1531], ["Ti", "4f", "1/3", "2/3", 0.0533], ["N", "2a", 0, 0, 0], ["N", "4f", "1/3", "2/3", 0.6053]], "relaxed_in": "r²SCAN", "starting_structure": "a calculated one from the Open Quantum Materials Database"}, "values": {"plasma_frequency_eV": 3.09, "rms_fermi_velocity_1e5_m_per_s": 3.51, "resistivity_times_mean_free_path_1e-16_ohm_m2": 20.2, "lowest_plasma_frequency_eV": 3.01, "highest_plasma_frequency_eV": 3.13, "resistivity_times_mean_free_path_along_best_axis_1e-16_ohm_m2": 18.5, "resistivity_times_mean_free_path_along_worst_axis_1e-16_ohm_m2": 24.6}, "ground_state": {"method": "r²SCAN", "program": "dft", "energy_above_hull_meV_per_atom": 23, "magnetic_order": "none"}, "notes_on_the_results": {"notes": ["The plasma frequency is 3.13 eV in the ab plane and 3.01 along c, with a root mean square of 3.09. On their own k-mesh, these sums have 0.34 states per eV and atom at the Fermi level.", "The resistivity times λ is 18.5 × 10⁻¹⁶ Ω m² in the ab plane and 24.6 along c, with a harmonic mean of 20.2."]}, "run_times": {"this_property": ["r²SCAN single point with band energies, 7 runs (16 atoms, 338 k-points): from 10 s (bands at 54 k-points) to 27 s (bands at 320 k-points) on 16 vCPUs, summing to 2.4 min.", "BoltzTraP2, band interpolation and Boltzmann transport, 4 runs (16 atoms, 10 bands): from 4 s (54 irreducible k-points) to 8 s (704 irreducible k-points) on 4 vCPUs (AMD EPYC), summing to 22 s.", "Together these used 39 vCPU-minutes."]}}